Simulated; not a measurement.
{"formula": "PbAs2O4", "space_group": "P2_1/c", "property": "electric field gradients and quadrupole couplings", "method": {"name": "r²SCAN", "program": "dft", "known_error": "In our tests on 74 crystals, 83 quadrupole couplings of various elements lay typically 10% from the measured ones, and within 25% four times in five, though small ones can be far off."}, "notes": ["The gradients are for atoms at rest. Vzz is the tensor's principal value of largest size. A coupling is the size of eQVzz/h, for the isotope's tabulated quadrupole moment Q (Stone, IAEA, INDC(NDS)-0833, 2021). A site's number counts its element's sites in the structure's order.", "Spin–orbit coupling is left out, which can move the gradients at and beside Pb. In our tests it moved some heavy elements' by next to nothing, and Bi's in Bi₂Se₃ by over half.", "We haven't compared a gradient at Pb with measurement, so the known error doesn't cover it.", "The remaining notes are on the crystal's structure and ground state.", "The gap in r²SCAN is typically 20 to 30% too narrow, by our tests.", "With spin–orbit coupling a gap in r²SCAN is usually too narrow, so it needn't be nearer the real one than the gap without."], "caution": "The crystal's structure or ground state is in some doubt; see the notes after the results.", "values": {"sites": {"Pb": {"Vzz_1e21_V_per_m2": -30.0, "asymmetry": 0.32}, "As1": {"Vzz_1e21_V_per_m2": -28.5, "asymmetry": 0.33, "Vzz_axis": "at 50° to its shortest bond (to O)", "isotope": "75As", "quadrupole_coupling_size_MHz": 214, "highest_NQR_line_MHz": 109}, "As2": {"Vzz_1e21_V_per_m2": -28.5, "asymmetry": 0.2, "Vzz_axis": "at 45° to its shortest bond (to O)", "isotope": "75As", "quadrupole_coupling_size_MHz": 214, "highest_NQR_line_MHz": 108}, "O1": {"Vzz_1e21_V_per_m2": 9.38, "asymmetry": 0.52, "isotope": "17O", "quadrupole_coupling_size_MHz": 5.81, "highest_NQR_line_MHz": 1.66}, "O2": {"Vzz_1e21_V_per_m2": 9.41, "asymmetry": 0.57, "isotope": "17O", "quadrupole_coupling_size_MHz": 5.82, "highest_NQR_line_MHz": 1.65}, "O3": {"Vzz_1e21_V_per_m2": 10.8, "asymmetry": 0.78, "isotope": "17O", "quadrupole_coupling_size_MHz": 6.69, "highest_NQR_line_MHz": 1.83}, "O4": {"Vzz_1e21_V_per_m2": 11.0, "asymmetry": 0.69, "isotope": "17O", "quadrupole_coupling_size_MHz": 6.84, "highest_NQR_line_MHz": 1.9}}}, "structure": {"cell": {"a": 7.128, "b": 11.976, "c": 6.241, "beta": 113.54}, "sites": [["Pb", "4e", 0.0145, 0.1545, 0.0875], ["As", "4e", 0.293, 0.0843, 0.7062], ["As", "4e", 0.3765, 0.6419, 0.998], ["O", "4e", 0.1834, 0.7274, 0.8104], ["O", "4e", 0.1887, 0.1962, 0.5181], ["O", "4e", 0.2106, 0.5241, 0.9833], ["O", "4e", 0.4445, 0.5907, 0.762]], "relaxed_in": "r²SCAN", "starting_structure": "a measured one from the Crystallography Open Database"}, "ground_state": {"method": "r²SCAN", "program": "dft", "energy_above_hull_meV_per_atom": 0, "magnetic_order": "none"}, "notes_on_the_results": {"notes": ["By Löwdin's projections, As1's p orbital along the axis of Vzz holds 1.02 electrons, and the two across it 0.58 each on average; As2's p orbital along the axis of Vzz holds 0.99 electrons, and the two across it 0.59 each on average. These counts move charge from anions to cations, so they compare only between sites with like neighbours, and to about 0.03 electron. In our tests such counts followed large changes of a gradient, but not always those of about 10%.", "The remaining notes are on the crystal's structure and ground state.", "The ground state's band edges weren't searched for again with spin–orbit coupling, so its gap with that may be too wide."]}, "run_times": {"this_property": ["r²SCAN single point with electric field gradients (28 atoms, 90 k-points): 17 s on 16 vCPUs (AMD EPYC).", "r²SCAN single point (28 atoms, 90 k-points): 24 s on 16 vCPUs (AMD EPYC).", "Together these used 11 vCPU-minutes."]}}